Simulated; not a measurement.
{"formula": "Ba4Ti11O26", "space_group": "P1", "property": "electric field gradients and quadrupole couplings", "method": {"name": "r²SCAN", "program": "dft", "known_error": "In our tests on 74 crystals, 83 quadrupole couplings of various elements lay typically 10% from the measured ones, and within 25% four times in five, though small ones can be far off."}, "notes": ["The gradients are for atoms at rest. Vzz is the tensor's principal value of largest size. A coupling is the size of eQVzz/h, for the isotope's tabulated quadrupole moment Q (Stone, IAEA, INDC(NDS)-0833, 2021). A site's number counts its element's sites in the structure's order.", "The remaining notes are on the crystal's structure and ground state.", "In a wide-gap oxide of Ti, V, Nb, Ta, Mo or W, the gap in r²SCAN is typically 0 to 15% below the measured edge of absorption, by our tests."], "caution": "Some of these results are doubtful; see the notes after them.", "structure": {"cell": {"a": 7.789, "b": 7.837, "c": 9.935, "alpha": 76.2, "beta": 66.98, "gamma": 75.75}, "sites": [["Ba", "1a", 0, 0, 0], ["Ba", "1a", 0.209, 0.2, 0.4702], ["Ba", "1a", 0.4931, 0.9852, 0.9962], ["Ba", "1a", 0.7141, 0.2058, 0.4574], ["Ti", "1a", 0.1048, 0.3516, 0.1377], ["Ti", "1a", 0.1154, 0.8699, 0.3196], ["Ti", "1a", 0.236, 0.4556, 0.8053], ["Ti", "1a", 0.3656, 0.5852, 0.4659], ["Ti", "1a", 0.4566, 0.7777, 0.6848], ["Ti", "1a", 0.5772, 0.3563, 0.1315], ["Ti", "1a", 0.6135, 0.8746, 0.3278], ["Ti", "1a", 0.7197, 0.4558, 0.8031], ["Ti", "1a", 0.8381, 0.6148, 0.0128], ["Ti", "1a", 0.8631, 0.5858, 0.4669], ["Ti", "1a", 0.9629, 0.7726, 0.6771], ["O", "1a", 0.0705, 0.118, 0.2489], ["O", "1a", 0.0956, 0.5737, 0.9952], ["O", "1a", 0.0962, 0.6366, 0.4788], ["O", "1a", 0.2167, 0.2549, 0.9437], ["O", "1a", 0.2154, 0.8061, 0.1505], ["O", "1a", 0.2335, 0.7109, 0.6659], ["O", "1a", 0.3345, 0.379, 0.6189], ["O", "1a", 0.3398, 0.3243, 0.1497], ["O", "1a", 0.3536, 0.9089, 0.8194], ["O", "1a", 0.3615, 0.8374, 0.3512], ["O", "1a", 0.4626, 0.4457, 0.3235], ["O", "1a", 0.4698, 0.5142, 0.791], ["O", "1a", 0.4959, 0.9585, 0.5196], ["O", "1a", 0.6033, 0.6197, 0.4702], ["O", "1a", 0.6213, 0.1037, 0.2331], ["O", "1a", 0.6118, 0.5734, 0.9952], ["O", "1a", 0.7019, 0.2539, 0.9406], ["O", "1a", 0.7284, 0.7682, 0.1495], ["O", "1a", 0.7326, 0.7105, 0.6682], ["O", "1a", 0.8315, 0.3802, 0.1324], ["O", "1a", 0.8446, 0.3773, 0.6195], ["O", "1a", 0.8567, 0.8306, 0.3556], ["O", "1a", 0.8571, 0.8419, 0.8579], ["O", "1a", 0.9627, 0.5092, 0.8092], ["O", "1a", 0.9794, 0.4521, 0.3226], ["O", "1a", 0.9763, 0.9721, 0.5468]], "relaxed_in": "r²SCAN", "starting_structure": "a calculated one from the Materials Project"}, "values": {"sites": {"Ba1": {"Vzz_1e21_V_per_m2": -11.1, "asymmetry": 0.8, "isotope": "137Ba", "quadrupole_coupling_size_MHz": 63.5, "highest_NQR_line_MHz": 34.9}, "Ba2": {"Vzz_1e21_V_per_m2": 10.6, "asymmetry": 0.48, "isotope": "137Ba", "quadrupole_coupling_size_MHz": 60.6, "highest_NQR_line_MHz": 31.5}, "Ba3": {"Vzz_1e21_V_per_m2": 12.0, "asymmetry": 0.94, "isotope": "137Ba", "quadrupole_coupling_size_MHz": 68.5, "highest_NQR_line_MHz": 39.0}, "Ba4": {"Vzz_1e21_V_per_m2": 8.49, "asymmetry": 0.64, "isotope": "137Ba", "quadrupole_coupling_size_MHz": 48.5, "highest_NQR_line_MHz": 25.8}, "Ti1": {"Vzz_1e21_V_per_m2": -2.57, "asymmetry": 0.87, "Vzz_axis": "at 58° to its shortest bond (to O)", "isotope": "49Ti", "quadrupole_coupling_size_MHz": 15.3, "highest_NQR_line_MHz": 3.02}, "Ti2": {"Vzz_1e21_V_per_m2": -3.69, "asymmetry": 0.48, "Vzz_axis": "at 12° to its shortest bond (to O)", "isotope": "49Ti", "quadrupole_coupling_size_MHz": 22.1, "highest_NQR_line_MHz": 4.62}, "Ti3": {"Vzz_1e21_V_per_m2": -4.42, "asymmetry": 0.4, "Vzz_axis": "at 32° to its shortest bond (to O)", "isotope": "49Ti", "quadrupole_coupling_size_MHz": 26.4, "highest_NQR_line_MHz": 5.57}, "Ti4": {"Vzz_1e21_V_per_m2": -1.99, "asymmetry": 0.17, "Vzz_axis": "at 40° to its shortest bond (to O)", "isotope": "49Ti", "quadrupole_coupling_size_MHz": 11.9, "highest_NQR_line_MHz": 2.54}, "Ti5": {"Vzz_1e21_V_per_m2": 3.2, "asymmetry": 0.63, "Vzz_axis": "along a", "isotope": "49Ti", "quadrupole_coupling_size_MHz": 19.1, "highest_NQR_line_MHz": 3.92}, "Ti6": {"Vzz_1e21_V_per_m2": -3.22, "asymmetry": 0.72, "Vzz_axis": "at 31° to its shortest bond (to O)", "isotope": "49Ti", "quadrupole_coupling_size_MHz": 19.2, "highest_NQR_line_MHz": 3.9}, "Ti7": {"Vzz_1e21_V_per_m2": -2.33, "asymmetry": 0.74, "Vzz_axis": "towards a neighbouring O", "isotope": "49Ti", "quadrupole_coupling_size_MHz": 13.9, "highest_NQR_line_MHz": 2.81}, "Ti8": {"Vzz_1e21_V_per_m2": -4.41, "asymmetry": 0.36, "Vzz_axis": "at 29° to its shortest bond (to O)", "isotope": "49Ti", "quadrupole_coupling_size_MHz": 26.3, "highest_NQR_line_MHz": 5.57}, "Ti9": {"Vzz_1e21_V_per_m2": 3.4, "asymmetry": 0.4, "Vzz_axis": "at 59° to its shortest bond (to O)", "isotope": "49Ti", "quadrupole_coupling_size_MHz": 20.3, "highest_NQR_line_MHz": 4.28}, "Ti10": {"Vzz_1e21_V_per_m2": -2.72, "asymmetry": 0.72, "Vzz_axis": "at 53° to its shortest bond (to O)", "isotope": "49Ti", "quadrupole_coupling_size_MHz": 16.3, "highest_NQR_line_MHz": 3.29}, "Ti11": {"Vzz_1e21_V_per_m2": -5.59, "asymmetry": 0.09, "Vzz_axis": "at 21° to its shortest bond (to O)", "isotope": "49Ti", "quadrupole_coupling_size_MHz": 33.4, "highest_NQR_line_MHz": 7.15}, "O1": {"Vzz_1e21_V_per_m2": 1.88, "asymmetry": 0.87, "isotope": "17O", "quadrupole_coupling_size_MHz": 1.17, "highest_NQR_line_MHz": 0.315}, "O2": {"Vzz_1e21_V_per_m2": 1.37, "asymmetry": 0.39, "isotope": "17O", "quadrupole_coupling_size_MHz": 0.848, "highest_NQR_line_MHz": 0.247}, "O3": {"Vzz_1e21_V_per_m2": 1.98, "asymmetry": 0.9, "isotope": "17O", "quadrupole_coupling_size_MHz": 1.22, "highest_NQR_line_MHz": 0.329}, "O4": {"Vzz_1e21_V_per_m2": 1.12, "asymmetry": 0.59, "isotope": "17O", "quadrupole_coupling_size_MHz": 0.692, "highest_NQR_line_MHz": 0.196}, "O5": {"Vzz_1e21_V_per_m2": -2.38, "asymmetry": 0.25, "isotope": "17O", "quadrupole_coupling_size_MHz": 1.47, "highest_NQR_line_MHz": 0.437}, "O6": {"Vzz_1e21_V_per_m2": 2.21, "asymmetry": 0.46, "isotope": "17O", "quadrupole_coupling_size_MHz": 1.37, "highest_NQR_line_MHz": 0.395}, "O7": {"Vzz_1e21_V_per_m2": 0.84, "asymmetry": 0.93, "isotope": "17O", "quadrupole_coupling_size_MHz": 0.517, "highest_NQR_line_MHz": 0.138}, "O8": {"Vzz_1e21_V_per_m2": 1.04, "asymmetry": 0.39, "isotope": "17O", "quadrupole_coupling_size_MHz": 0.644, "highest_NQR_line_MHz": 0.188}, "O9": {"Vzz_1e21_V_per_m2": 1.93, "asymmetry": 0.47, "isotope": "17O", "quadrupole_coupling_size_MHz": 1.19, "highest_NQR_line_MHz": 0.344}, "O10": {"Vzz_1e21_V_per_m2": -3.76, "asymmetry": 0.23, "isotope": "17O", "quadrupole_coupling_size_MHz": 2.33, "highest_NQR_line_MHz": 0.692}, "O11": {"Vzz_1e21_V_per_m2": 1.51, "asymmetry": 0.54, "isotope": "17O", "quadrupole_coupling_size_MHz": 0.933, "highest_NQR_line_MHz": 0.266}, "O12": {"Vzz_1e21_V_per_m2": -3.19, "asymmetry": 0.81, "isotope": "17O", "quadrupole_coupling_size_MHz": 1.97, "highest_NQR_line_MHz": 0.538}, "O13": {"Vzz_1e21_V_per_m2": 0.92, "asymmetry": 0.99, "isotope": "17O", "quadrupole_coupling_size_MHz": 0.568, "highest_NQR_line_MHz": 0.15}, "O14": {"Vzz_1e21_V_per_m2": 2.14, "asymmetry": 0.89, "isotope": "17O", "quadrupole_coupling_size_MHz": 1.33, "highest_NQR_line_MHz": 0.357}, "O15": {"Vzz_1e21_V_per_m2": 1.18, "asymmetry": 0.65, "isotope": "17O", "quadrupole_coupling_size_MHz": 0.729, "highest_NQR_line_MHz": 0.204}, "O16": {"Vzz_1e21_V_per_m2": -0.86, "asymmetry": 0.85, "isotope": "17O", "quadrupole_coupling_size_MHz": 0.532, "highest_NQR_line_MHz": 0.144}, "O17": {"Vzz_1e21_V_per_m2": 1.38, "asymmetry": 0.78, "isotope": "17O", "quadrupole_coupling_size_MHz": 0.855, "highest_NQR_line_MHz": 0.234}, "O18": {"Vzz_1e21_V_per_m2": 1.49, "asymmetry": 0.46, "isotope": "17O", "quadrupole_coupling_size_MHz": 0.924, "highest_NQR_line_MHz": 0.267}, "O19": {"Vzz_1e21_V_per_m2": 2.32, "asymmetry": 0.55, "isotope": "17O", "quadrupole_coupling_size_MHz": 1.44, "highest_NQR_line_MHz": 0.409}, "O20": {"Vzz_1e21_V_per_m2": 1.82, "asymmetry": 0.74, "isotope": "17O", "quadrupole_coupling_size_MHz": 1.12, "highest_NQR_line_MHz": 0.311}, "O21": {"Vzz_1e21_V_per_m2": -0.81, "asymmetry": 0.43, "isotope": "17O", "quadrupole_coupling_size_MHz": 0.501, "highest_NQR_line_MHz": 0.145}, "O22": {"Vzz_1e21_V_per_m2": -3.27, "asymmetry": 0.67, "isotope": "17O", "quadrupole_coupling_size_MHz": 2.03, "highest_NQR_line_MHz": 0.566}, "O23": {"Vzz_1e21_V_per_m2": -1.45, "asymmetry": 0.23, "isotope": "17O", "quadrupole_coupling_size_MHz": 0.899, "highest_NQR_line_MHz": 0.267}, "O24": {"Vzz_1e21_V_per_m2": 2.69, "asymmetry": 0.33, "isotope": "17O", "quadrupole_coupling_size_MHz": 1.67, "highest_NQR_line_MHz": 0.49}, "O25": {"Vzz_1e21_V_per_m2": 1.39, "asymmetry": 0.43, "isotope": "17O", "quadrupole_coupling_size_MHz": 0.857, "highest_NQR_line_MHz": 0.249}, "O26": {"Vzz_1e21_V_per_m2": -1.46, "asymmetry": 0.19, "isotope": "17O", "quadrupole_coupling_size_MHz": 0.904, "highest_NQR_line_MHz": 0.269}}}, "ground_state": {"method": "r²SCAN", "program": "dft", "energy_above_hull_meV_per_atom": 23, "magnetic_order": "none"}, "notes_on_the_results": {"notes": ["Where the asymmetry is near 1, Vzz's sign and axis say little.", "The remaining notes are on the crystal's structure and ground state.", "Learned potentials relaxed some other structures of this formula and put them higher, and DFT didn't calculate them, so one may still be lower."]}, "run_times": {"this_property": ["r²SCAN single point with electric field gradients (41 atoms, 80 k-points): 46 s on 16 vCPUs (AMD EPYC)."]}}